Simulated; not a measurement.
{"formula": "K3In3SnBr8", "space_group": "R-3m", "property": "effective masses", "method": {"name": "r²SCAN+rVV10 without spin–orbit coupling or phonons, as the bare bands' conductivity masses, averaged over each edge's carriers at 300 K", "program": "The DFT code and BoltzTraP2 26.3.1", "known_error": "We have no test on bands as narrow as its holes', whose masses depend strongly on the functional, and whose real carriers often hop as small polarons, while in our tests the electrons' masses of 12 semiconductors were 8% off HSE06's."}, "notes": ["A carrier's mass is the harmonic mean over directions.", "The distance to the next band is the least at one k-point, among the states within 0.1 eV of the edge.", "Spin–orbit coupling on its heavy atoms can change the masses markedly.", "Coordinates of k are in the reciprocal axes of the conventional cell.", "The remaining notes are on the crystal's structure and ground state.", "The gap of a halide in r²SCAN+rVV10 is typically 25 to 35% too narrow, by our tests."], "values": {"electron_mass_mₑ": 0.52, "electron_masses_by_direction_mₑ": {"in the ab plane": 0.41, "along c": 1.2}, "electron_density_of_states_mass_mₑ": 0.55, "effective_density_of_conduction_states_at_300_K_per_cm3": 1e+19, "conduction_bottom_at": "zone-boundary point k = (0, 0, 1.5)", "distance_to_the_next_conduction_band_eV": 0.6, "hole_mass_mₑ": 3.2, "hole_masses_by_direction_mₑ": {"in the ab plane": 2.5, "along c": 7.2}, "hole_density_of_states_mass_mₑ": 8.0, "effective_density_of_valence_states_at_300_K_per_cm3": 5.6e+20, "valence_top_at": "zone-boundary point k = (0.5, 0, 0.5)", "distance_to_the_next_valence_band_eV": 0.0}, "structure": {"cell": {"a": 9.2, "c": 22.898}, "sites": [["K", "9d", 0.5, 0, 0.5], ["In", "9e", 0.5, 0, 0], ["Sn", "3a", 0, 0, 0], ["Br", "6c", 0, 0, 0.2479], ["Br", "18h", 0.1519, 0.8481, 0.0777]], "relaxed_in": "r²SCAN+rVV10", "starting_structure": "a calculated one from the Alexandria database"}, "ground_state": {"method": "r²SCAN+rVV10", "program": "dft", "energy_above_hull_meV_per_atom": 80, "magnetic_order": "none"}, "run_times": {"this_property": ["r²SCAN+rVV10 single point with band energies, 6 runs (15 atoms, 16 k-points): from 7 s (bands at 26 k-points) to 44 s (bands at 320 k-points) on 16 vCPUs (Intel Xeon), summing to 2.5 min.", "BoltzTraP2, band interpolation and Boltzmann transport (15 atoms, 5 bands, 365 irreducible k-points): 9 s on 4 vCPUs (Intel Xeon).", "Together these used 40 vCPU-minutes."]}}